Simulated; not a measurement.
{"formula": "Ba2GeP2", "space_group": "P2_1/c", "property": "effective masses", "method": {"name": "r²SCAN+rVV10 without spin–orbit coupling or phonons, as the bare bands' conductivity masses, averaged over each edge's carriers at 300 K", "program": "The DFT code and BoltzTraP2 26.3.1", "known_error": "In our tests against HSE06 with spin–orbit coupling, r²SCAN's mean masses were 8% off for the electrons of 12 semiconductors and 13% off for the holes of nine, which were mostly too light."}, "notes": ["A carrier's mass is the harmonic mean over directions.", "The distance to the next band is the least at one k-point, among the states within 0.1 eV of the edge.", "Coordinates of k are in the reciprocal axes of the conventional cell."], "caution": "The crystal's structure or ground state is in some doubt; see the notes after the results.", "values": {"electron_mass_mₑ": 0.57, "electron_masses_by_direction_mₑ": {"at 3° from c": 0.35, "along b": 0.55, "at 3° from the normal to the bc plane": 1.8}, "electron_density_of_states_mass_mₑ": 1.0, "effective_density_of_conduction_states_at_300_K_per_cm3": 2.6e+19, "conduction_bottom_at": "near k = (0.18, 0, −0.37)", "distance_to_the_next_conduction_band_eV": 0.2, "hole_mass_mₑ": 1.1, "hole_masses_by_direction_mₑ": {"normal to the bc plane": 0.65, "along c": 1.3, "along b": 2.9}, "hole_density_of_states_mass_mₑ": 1.2, "effective_density_of_valence_states_at_300_K_per_cm3": 3.3e+19, "valence_top_at": "Γ", "distance_to_the_next_valence_band_eV": 0.0}, "structure": {"cell": {"a": 8.56, "b": 9.533, "c": 7.495, "beta": 105.97}, "sites": [["Ba", "4e", 0.0075, 0.1428, 0.261], ["Ba", "4e", 0.4805, 0.6628, 0.0994], ["Ge", "4e", 0.357, 0.0296, 0.9738], ["P", "4e", 0.2368, 0.5989, 0.6581], ["P", "4e", 0.2447, 0.096, 0.6727]], "relaxed_in": "r²SCAN+rVV10", "starting_structure": "a calculated one from the Materials Project"}, "ground_state": {"method": "r²SCAN+rVV10", "program": "dft", "energy_above_hull_meV_per_atom": 0, "magnetic_order": "none"}, "notes_on_the_results": {"notes": ["The remaining notes are on the crystal's structure and ground state.", "At its size, the gap in r²SCAN+rVV10 is typically 20 to 40% too narrow, by our tests, and can be under half the real one."]}, "run_times": {"this_property": ["r²SCAN+rVV10 single point with band energies, 7 runs (20 atoms, 40 k-points): from 10 s (bands at 1 k-point) to 1.8 min (bands at 224 k-points) on 16 vCPUs, summing to 6.0 min.", "BoltzTraP2, band interpolation and Boltzmann transport (20 atoms, 4 bands, 746 irreducible k-points): 20 s on 4 vCPUs (AMD EPYC).", "Together these used 98 vCPU-minutes."]}}